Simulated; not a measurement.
{"formula": "FrMgI3", "space_group": "P6_3/mmc", "property": "relaxed structure and formation energy", "method": {"name": "r²SCAN+rVV10", "program": "our DFT code", "known_error": "On compounds with a large volume per atom in our tests, it missed measured formation enthalpies by 0.06 eV per atom and volumes by 1.7% on average."}, "notes": ["A learned potential took the relaxation's first steps, and DFT finished it. No distortion of lower symmetry was looked for, except any that an order of spins or orbitals brings, so the crystal may be unstable against one.", "The values with spin–orbit coupling rest on a further run, with no atom moved. All the others leave it out. In our tests on six compounds, our DFT code and VASP differed by 0.01 eV per atom on average in the coupling's effect on the formation energy.", "The hull is built from a list of measured and predicted phases of these elements, in the same method. Most of those were relaxed by a learned potential and then loosely by DFT, which in a few left the potential's cell as it was.", "The formation energy is relative to bcc Fr (a calculated form, as the solid has never been made), hcp Mg and solid I₂.", "Nearly all the compounds of Fr from which the hull is built are copies of like elements' compounds, so a missing competing phase is likelier than usual.", "Francium has no stable isotope, so this crystal is radioactive.", "The gap of a halide in r²SCAN+rVV10 is typically 25 to 35% too narrow, by our tests.", "With spin–orbit coupling a gap in r²SCAN+rVV10 is usually too narrow, so it needn't be nearer the real one than the gap without."], "values": {"formation_energy_eV_per_atom": -1.464, "energy_above_hull_meV_per_atom": 0, "band_gap_eV": 3.61, "gap_is_direct": false, "least_direct_gap_eV": 3.76, "density_g_per_cm3": 5.12, "volume_Å3_per_atom": 40.7, "magnetic_order": "none", "formation_energy_with_spin_orbit_eV_per_atom": -1.448, "band_gap_with_spin_orbit_eV": 3.51, "least_direct_gap_with_spin_orbit_eV": 3.52, "dimensions_of_bonding": 3, "is_polar": false, "nearest_neighbours_Å": {"Mg–I": 2.92, "Fr–I": 4.11}, "neighbours": {"Fr": "12 I (6 at 4.11 and 6 at 4.23 Å) [FrI₁₂ anticuboctahedron]", "Mg": "6 I at 2.92 Å [MgI₆ octahedron]", "I": "2 Mg at 2.92 Å (73° apart) and 4 Fr (2 at 4.11 and 2 at 4.23 Å)"}, "shortest_distances_of_other_pairs_Å": {"Mg–Mg": 3.48}, "lowest_mixture_of_other_formulas": [{"formula": "Fr3MgI5", "space_group": "I4/mcm", "share_of_atoms": 0.6, "formation_energy_eV_per_atom": -1.58, "structure_is_by_analogy": true}, {"formula": "MgI2", "space_group": "P-3m1", "share_of_atoms": 0.4, "formation_energy_eV_per_atom": -1.223, "structure_is_from": "the Materials Project"}], "energy_above_that_mixture_meV_per_atom": -27}, "structure": {"cell": {"a": 8.218, "c": 6.96}, "sites": [["Fr", "2c", "1/3", "2/3", 0.25], ["Mg", "2a", 0, 0, 0], ["I", "6h", 0.8356, 0.6712, 0.25]], "relaxed_in": "r²SCAN+rVV10", "before_relaxation": {"source": "a guess, made by putting other elements into another crystal's structure, with its cell estimated from like compounds, by learned potentials and a fit to DFT's volumes", "space_group": "P6_3/mmc", "cell": {"a": 8.346, "c": 7.093}, "sites": [["Fr", "2c", "1/3", "2/3", 0.25], ["Mg", "2a", 0, 0, 0], ["I", "6h", 0.8368, 0.6736, 0.25]]}}, "notes_on_the_results": {"notes": ["Through its 6 I, Mg shares faces with 2 Mg. That count leaves out Fr.", "An estimate puts this formula's other structure higher. It rests on a stored DFT result in our DFT code's r²SCAN, shifted by a fit to the scale of our DFT code's r²SCAN+rVV10. Only the shift depends on a structure that a learned potential relaxed.", "The relaxed crystal is itself among the listed phases, one built by analogy with a form of CsMgI₃.", "No moments survive from a start with parallel spins.", "The band gap is indirect, from Γ to a point near k = (0, 0, 0.31). At their nearest, the two edges' k-points lie 0.28 Å⁻¹ apart. The least direct gap lies at a point near k = (0, 0, 0.25). Here k is in the reciprocal axes of the conventional cell."]}, "run_times": {"relaxation_and_ground_state": ["The learned potential PET-MAD, first guess at the structure, which DFT may not use (10 atoms): 12 s on 4 vCPUs (AMD EPYC).", "Our DFT code, r²SCAN+rVV10 single point, 2 runs (10 atoms): 24 s (3×3×3 k-mesh) and 52 s (36 k-points, spin-polarised) on 4 vCPUs (AMD EPYC).", "Our DFT code, r²SCAN+rVV10 relaxation (10 atoms, 36 k-points, 6 steps): 1.8 min on 4 vCPUs (AMD EPYC).", "Our DFT code, r²SCAN+rVV10 relaxation (10 atoms, 150 k-points, 2 steps): 22 s on 16 vCPUs (Intel Xeon).", "Our DFT code, r²SCAN+rVV10 single point with band energies (10 atoms, 36 k-points, bands at 41 k-points): 18 s on 16 vCPUs (Intel Xeon).", "Our DFT code, r²SCAN+rVV10 single point with band energies, 2 runs (10 atoms, 36 k-points): 30 s (bands at 6 k-points) and 38 s (bands at 15 k-points) on 4 vCPUs.", "Our DFT code, r²SCAN+rVV10+SOC single point with band energies, 2 runs (10 atoms, 3×3×3 k-mesh): 59 s (bands at 12 k-points) and 2.9 min (with a search for the band edges over many further k-points) on 16 vCPUs (AMD EPYC).", "Together these used 90 vCPU-minutes."]}}